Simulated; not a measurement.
{"formula": "TaNi7Pt4", "space_group": "P-1", "property": "relaxed structure and formation energy", "method": {"name": "r²SCAN", "program": "dft", "known_error": "On magnetic metals in our tests, it missed measured formation enthalpies by 0.08 eV per atom and volumes by 2% on average. Its competing phases and elements may have used any of our builds. Put on one zero, their energies agreed within 0.13 meV per atom in nine of ten, but about one magnetic run in fifty ended in another state."}, "notes": ["A learned potential took the relaxation's first steps, and DFT finished it. No distortion of lower symmetry was looked for, except any that an order of spins or orbitals brings, so the crystal may be unstable against one.", "The values with spin–orbit coupling rest on a further run, with no atom moved and the spins started along c. All the others leave it out.", "The hull is built from a list of measured and predicted phases of these elements, in the same method. Most of those were relaxed by a learned potential and then loosely by DFT, which in a few left the potential's cell as it was.", "In our tests the cohesive energies of 22 transition metals missed by 0.4 eV per atom on average, and a compound carries its elements' errors in proportion.", "The states at the Fermi level are averaged over about 0.1 eV.", "A label such as Ni1 counts that element's sites, in the structure's order.", "The formation energy is relative to bcc Ta, ferromagnetic fcc Ni and fcc Pt.", "Our list of phases has no other structure of this formula, so none was compared.", "r²SCAN can give a metal moments that are too large, or that the real one lacks, and can choose the wrong order."], "values": {"formation_energy_eV_per_atom": -0.217, "energy_above_hull_meV_per_atom": 76, "cohesive_energy_eV_per_atom": 5.49, "band_gap_eV": 0.0, "states_at_fermi_level_per_eV_per_atom": 0.84, "unenhanced_sommerfeld_coefficient_mJ_per_K2_per_mol_of_atoms": 1.99, "density_g_per_cm3": 14.81, "volume_Å3_per_atom": 12.82, "magnetic_order": "ferromagnetic", "kind_of_order_is_decided_in_this_method": true, "net_moment_μB_per_formula_unit": 4.58, "formation_energy_with_spin_orbit_eV_per_atom": -0.213, "band_gap_with_spin_orbit_eV": 0.0, "states_at_fermi_level_with_spin_orbit_per_eV_per_atom": 0.87, "dimensions_of_bonding": 3, "is_polar": false, "nearest_neighbours_Å": {"Ni–Pt": 2.52, "Ni–Ni": 2.55, "Ta–Ni": 2.56}, "neighbours": {"Ta": "8 Ni at 2.56 to 2.63 Å and 4 Pt (2 at 2.63 and 2 at 2.65 Å) [cuboctahedron]", "Ni1": "6 Ni (2 at 2.56, 2 at 2.60 and 2 at 2.61 Å), 4 Pt (2 at 2.60 and 2 at 2.64 Å) and 2 Ta at 2.62 Å [cuboctahedron]", "Ni2 and Ni4": "6 Ni at 2.55 to 2.77 Å, 5 Pt at 2.57 to 2.75 Å and 1 Ta at 2.56 to 2.58 Å [cuboctahedron]", "Ni3": "4 Pt (1 at 2.52 and 3 at 2.58 Å), 7 Ni at 2.55 to 2.69 Å and 1 Ta at 2.63 Å [cuboctahedron]", "Pt1 and Pt2": "8 Ni at 2.52 to 2.75 Å, 1 Ta at 2.63 to 2.65 Å and 3 Pt at 2.68 to 2.76 Å [cuboctahedron]"}, "lowest_mixture_of_other_formulas": [{"formula": "Ni3Pt", "space_group": "Pm-3m", "share_of_atoms": 0.667, "formation_energy_eV_per_atom": -0.09, "structure_is_from": "the Materials Project"}, {"formula": "TaNiPt2", "space_group": "Pmmn", "share_of_atoms": 0.333, "formation_energy_eV_per_atom": -0.699, "structure_is_from": "OQMD"}], "energy_above_that_mixture_meV_per_atom": 76}, "structure": {"cell": {"a": 5.236, "b": 5.833, "c": 5.878, "alpha": 73.19, "beta": 78.44, "gamma": 63.99}, "sites": [["Ta", "1a", 0, 0, 0], ["Ni", "1d", 0.5, 0, 0], ["Ni", "2i", 0.0936, 0.1619, 0.3264], ["Ni", "2i", 0.2573, 0.4982, 0.0017], ["Ni", "2i", 0.3363, 0.6751, 0.3195], ["Pt", "2i", 0.1593, 0.3462, 0.6822], ["Pt", "2i", 0.4133, 0.8226, 0.6692]], "relaxed_in": "r²SCAN", "before_relaxation": {"source": "a calculated one from the Alexandria database", "space_group": "P-1", "cell": {"a": 5.279, "b": 5.862, "c": 5.94, "alpha": 73.12, "beta": 78.52, "gamma": 64.27}, "sites": [["Ta", "1a", 0, 0, 0], ["Ni", "1d", 0.5, 0, 0], ["Ni", "2i", 0.0913, 0.1617, 0.3282], ["Ni", "2i", 0.254, 0.4985, 0.003], ["Ni", "2i", 0.3349, 0.6749, 0.3205], ["Pt", "2i", 0.161, 0.3454, 0.6802], ["Pt", "2i", 0.414, 0.8223, 0.6704]]}}, "run_times": {"relaxation_and_ground_state": ["The learned potential PET-OMat, first guess at the structure, which DFT may not use (12 atoms): 13 s on 4 vCPUs (AMD EPYC).", "r²SCAN single point (12 atoms, 72 k-points, spin-polarised): 72 s on 4 vCPUs (Intel Xeon).", "r²SCAN single point, 46 runs: from 9 s (12 atoms, 336 k-points, light settings) to 4.0 min (24 atoms, 168 k-points, spin-polarised, light settings) on 16 vCPUs, summing to 38 min.", "r²SCAN relaxation, 5 runs (spin-polarised): from 29 s (12 atoms, 294 k-points, 5 steps) to 5.7 min (24 atoms, 147 k-points, 6 steps) on 16 vCPUs, summing to 14 min.", "r²SCAN single point with band energies, 2 runs (12 atoms, 648 k-points, bands at 382 k-points, spin-polarised): 63 s to 2.6 min each on 16 vCPUs.", "r²SCAN single point with density of states (12 atoms, 140 k-points, 1,120-point k-mesh for the density of states, spin-polarised): 27 s on 16 vCPUs (AMD EPYC).", "r²SCAN+SOC single point with density of states (12 atoms, 140 k-points, 1,120-point k-mesh for the density of states): 2.6 min on 16 vCPUs (AMD EPYC).", "Together these used 16 vCPU-hours."]}}